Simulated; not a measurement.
{"formula": "GdMnSi", "space_group": "P4/nmm", "property": "Bader charges", "method": {"name": "r²SCAN, with Bader's analysis of the density", "program": "our DFT code", "known_error": "In our tests on over 100 crystals, our DFT code's and VASP's mean charges of an element differed by 0.01 e in the median, and by about 0.3 e at most, in perchlorates, where our DFT code's match a calculation with all the electrons."}, "notes": ["Sites are numbered by element in the order of the structure's list, and are given only where an element's atoms differ by 0.05 e or more.", "A range is over the atoms of one site, which the magnetic order or its distortion makes unlike.", "A Bader charge is not an oxidation state: in a salt it's usually smaller, and in an alloy it also counts how the atoms share the space.", "Our own script averages the atoms' charges, and gives any maximum of the density on a bond between two like atoms of a non-metal or metalloid to those atoms.", "Electrons between the atoms, as in an electride, count as an atom's unless the density has a maximum there.", "The remaining notes are on the crystal's structure and ground state.", "r²SCAN can give a metal moments that are too large, or that the real one lacks, and can choose the wrong order.", "r²SCAN's large moments on Mn made several metals' volumes over 5% too large in our tests."], "caution": "The crystal's structure or ground state is in some doubt; see the notes after the results.", "values": {"mean_charges_e": {"Gd": 1.28, "Mn": 0.33, "Si": -1.61}, "charges_of_unlike_sites_e": {"Mn": {"from": 0.29, "to": 0.37}}, "mean_basin_volumes_Å3": {"Gd": 20.2, "Mn": 13.8, "Si": 25.2}}, "structure": {"origin_choice": 2, "cell": {"a": 4.033, "c": 7.279}, "sites": [["Gd", "2c", 0.25, 0.25, 0.3427], ["Mn", "2a", 0.75, 0.25, 0], ["Si", "2c", 0.25, 0.25, 0.7867]], "relaxed_in": "r²SCAN", "starting_structure": "a calculated one from the Materials Project"}, "ground_state": {"method": "r²SCAN", "program": "our DFT code", "energy_above_hull_meV_per_atom": 0, "magnetic_order": "ferrimagnetic", "kind_of_order_is_decided_in_this_method": false}, "notes_on_the_results": {"notes": ["The remaining notes are on the crystal's structure and ground state.", "Learned potentials relaxed some other structures of this formula and put them higher, and DFT didn't calculate them, so one may still be lower.", "The magnetic order is undecided, since the lowest states are too close to rank with confidence."]}, "run_times": {"this_property": ["Our DFT code, r²SCAN single point with Bader charges (6 atoms, 784 k-points, spin-polarised): 2.0 min on 4 vCPUs (AMD EPYC)."]}}